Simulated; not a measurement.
{"formula": "V3PdAu", "space_group": "I4mm", "property": "magnetic ground state among collinear orders", "method": {"name": "r²SCAN", "program": "dft", "known_error": "On metals of V to Ni other than oxides and halides in our tests, it told rightly whether a magnet has a net moment or is an antiferromagnet in 82 of 96, made strong magnets' net moments 14% too large on average, and gave moments to 13 of 22 that have no magnetic order. Its competing phases and elements may have used any of our builds. Put on one zero, their energies agreed within 0.13 meV per atom in nine of ten, but about one magnetic run in fifty ended in another state."}, "notes": ["The moments are spins alone, and a site's is that within a sphere whose radius is about 0.4 of its atom's shortest bond.", "A label such as V1 counts that element's sites, in the structure's order.", "The values with spin–orbit coupling rest on a further run, with no atom moved and the spins started along c. All the others leave it out.", "Plain r²SCAN's moments in the antiferromagnetic metals that we tested were about right where the measured ones are large, but 1 to 2 μB too high where those are about 2 μB or less. Plain r²SCAN also gives moments, small or large, to many metals that have no magnetic order."], "caution": "Some of these results are doubtful; see the notes after them.", "values": {"magnetic_order": "antiferromagnetic", "kind_of_order_is_decided_in_this_method": true, "net_moment_μB_per_formula_unit": 0.0, "site_moments_μB": {"V1": [1.4, -1.4], "V2": [1.23, -1.23]}, "with_spin_orbit": {"sizes_of_spin_moments_μB": {"V": {"from": 0.02, "to": 1.36}}}, "without_it_on_the_same_k_points": {"sizes_of_spin_moments_μB": {"V": {"from": 0.02, "to": 1.39}}}, "list_of_orders": [{"order": "the ground state's order (spins opposed in all of the V1–V2 pairs at 2.79 Å)", "energy_meV_per_magnetic_atom": -27}, {"order": "no moments", "energy_meV_per_magnetic_atom": 0}]}, "structure": {"cell": {"a": 3.056, "c": 15.635}, "sites": [["V", "2a", 0, 0, 0], ["V", "2a", 0, 0, 0.1799], ["V", "2a", 0, 0, 0.5888], ["Pd", "2a", 0, 0, 0.775], ["Au", "2a", 0, 0, 0.3945]], "relaxed_in": "r²SCAN", "starting_structure": "a calculated one from the Open Quantum Materials Database"}, "ground_state": {"method": "r²SCAN", "program": "dft", "energy_above_hull_meV_per_atom": 0}, "notes_on_the_results": {"notes": ["By their coarse meshes of k-points, the list's energies can be several meV off.", "Spins are opposed in all of the V1–V2 pairs at 2.81 Å and in all of the V1–V1 pairs at 3.06 Å. Only some starts reach its moments, and DFT often gives such a metal moments that the real one lacks, so this one's may not be real.", "This is the lowest state found from seven collinear starts. The list's distances and energies, per magnetic atom, are from rougher runs with fewer k-points, on the structure relaxed from parallel spins. With the two compared states relaxed and with the full k-points, this state lies 35 meV per magnetic atom below the state without moments. The atoms that count as magnetic here are 2/3 of the V."]}}